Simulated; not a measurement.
{"material": "LaLuO₃/BaSnO₃ on BaSnO₃(001)", "family": "junctions of perovskite oxides", "design": {"substrate": "BaSnO3", "face": "001", "first": "LaLuO3", "second": "BaSnO3"}, "junction": "LaLuO₃/BaSnO₃ on BaSnO₃(001)", "structure": "perovskite", "substrate": "BaSnO₃", "face": "(001)", "method": {"program": "dft", "version": "0.2.0 for most permittivities and relaxations of superlattices", "settings": "PAW at 520 eV. Each layer is relaxed in r²SCAN as a strained bulk crystal. Its band edges are those of a dielectric-dependent hybrid, which is PBE0 with its share of exact exchange set once to the inverse of the layer's electronic permittivity in r²SCAN. r²SCAN adds the shifts from a finer k-mesh and from spin–orbit coupling. The potentials at the atoms of an r²SCAN superlattice line up the two layers, whose middles are held while the interfaces relax, and the barriers are the mean of its two interfaces'."}, "check_against_measurements": {"summary": "The barrier for holes was compared with five measured junctions (Schafranek et al., 2011; Treske et al., 2015; Baniecki et al., 2017; Kim et al., 2019; Hoffmann et al., 2026), which are too few for a verdict. Two of the five are photoemission values that their authors think 0.3 and 0.4 eV too small, and two more junctions were left out since laboratories disagree. Its mean error was 0.58 eV in a value, more than the measured values' mean size of 0.34 eV, and 0.43 eV in a change between two junctions, which beats predicting no change (0.73 eV) only through one of the five. Two barriers calculated as 1.1 eV were measured as 0.16 and 0.30 eV, and one calculated as −0.54 eV as 0.15 eV. HSE06, which hadn't been chosen beforehand, did better on the same five, with 0.37 eV in a value and 0.16 eV in a change. The barrier for electrons did worse than predicting no change, with a mean error of 1.2 eV on six junctions, whose values were derived from valence offsets and gaps, or from tunnelling fits that their authors call underestimates (Kim et al., 2017 and 2019; Cho et al., 2021). Alloys and the gaps are unchecked.", "properties": {"barrier for holes": {"bar": "missed, with too few cases, an error in a change of 0.43 eV, against a bar of 0.35 and 0.73 for predicting no change, and an error in a value of 0.58 eV, against a bar of 0.17", "least_change_taken_as_resolved": "0.75 eV"}}, "failed": {"barrier for electrons": "an error in a change of 0.83 eV, against a bar of 0.13 and 0.27 for predicting no change"}}, "warnings": "An alloy is one small ordered cell, the interfaces are undoped, and the atoms don't vibrate. Whether a layer could be grown, or would relax its strain, separate or take another structure, is untested. Each bulk layer keeps a centre of inversion, so a ferroelectric is calculated unpolarised. The superlattice's free planes can polarise. In five junctions with a titanate, barring their moves in the plane changed the r²SCAN line-up by up to 0.05 eV. Relaxed in the DFT code's r²SCAN, eleven alloys' lattice constants lay from 0.1% below to 0.8% above the interpolated ones, so an alloy's strains can be out by that much. Two B cations in equal amounts are in rock-salt order, whose gap may be far from a random alloy's. The layers share an AO plane at one interface and a BO₂ plane at the other, and the barriers are the mean of the two. Those planes leave no charge even where the cations' valences differ, so any electron gas is left out.", "definitions": "The barrier for electrons is the second layer's conduction edge less the first's, and that for holes is the first's valence edge less the second's. Of the four methods, the last is the result, and the only one that the check against measurements speaks of. The substrate only sets the lattice in the plane. Strain is positive under tension, against a lattice that in an alloy is interpolated linearly between calculated ones.", "barriers_from_the_first_layer_into_the_second_eV": {"r²SCAN": {"electrons": -3.869, "holes": 0.85}, "HSE06": {"electrons": -4.444, "holes": 0.658}, "dielectric-dependent hybrid": {"electrons": -4.455, "holes": 0.671}, "that hybrid with spin–orbit coupling": {"electrons": -4.456, "holes": 0.879}}, "calculated_alignment": "staggered (type II)", "layers": [{"material": "LaLuO₃", "is_an_ordered_model_of_an_alloy": false, "strains_along_the_cell_vectors_in_the_plane_percent": [-1.23, -1.23], "principal_strains_in_the_plane_percent": [-1.23, -1.23], "strain_along_the_growth_percent": 1.19, "mean_bonds_A": {"Lu–O": 2.201}, "warning": "The spin–orbit shift of a valence edge with Lu 4f in it is r²SCAN's, and is too large. In LaLuO₃ the DFT code gives 0.21 eV in r²SCAN, and 0.04 eV in the hybrid itself.", "mean_B_O_B_angles_degrees": {"in the plane": 142.5, "across the plane": 141.6}, "electronic_permittivity_r2scan": 4.37, "share_of_exact_exchange": 0.229, "orbitals_of_the_edges_r2scan": {"valence": {"O 2p": 0.665, "Lu 5p": 0.006, "Lu 4f": 0.29, "La 5p": 0.005, "La 5d": 0.025, "La 4f": 0.008}, "conduction": {"O 2p": 0.018, "Lu 5d": 0.311, "La 5d": 0.125, "La 4f": 0.546}}, "gap_eV": {"r²SCAN": 4.585, "HSE06": 6.299, "dielectric-dependent hybrid": 6.814, "that hybrid with spin–orbit coupling": 6.608}, "structure_before_relaxing_A": {"symbols": ["O", "O", "O", "O", "O", "O", "O", "O", "O", "O", "O", "O", "Lu", "Lu", "Lu", "Lu", "La", "La", "La", "La"], "cell": [[5.842, 0.0, 0.0], [0.0, 5.842, 0.0], [0.0, 0.0, 8.42756]], "positions": [[1.31445, 1.60655, -0.210691], [4.23545, 1.31445, 0.210691], [1.60655, 4.52755, -0.210691], [4.52755, 4.23545, 0.210691], [0.292097, 0.0, 2.10689], [2.628903, 2.921, 2.10689], [1.31445, 1.60655, 4.424471], [4.23545, 1.31445, 4.003089], [1.60655, 4.52755, 4.424471], [4.52755, 4.23545, 4.003089], [-0.292097, 0.0, 6.32067], [3.213097, 2.921, 6.32067], [0.0, 0.0, 0.0], [2.921, 2.921, 0.0], [0.0, 0.0, 4.21378], [2.921, 2.921, 4.21378], [2.921, 0.0, 2.10689], [0.0, 2.921, 2.10689], [2.921, 0.0, 6.32067], [0.0, 2.921, 6.32067]]}, "structure_after_relaxing_A": {"symbols": ["O", "O", "O", "O", "O", "O", "O", "O", "O", "O", "O", "O", "Lu", "Lu", "Lu", "Lu", "La", "La", "La", "La"], "cell": [[5.842, 0.0, 0.0], [0.0, 5.842, 0.0], [0.0, 0.0, 8.464541]], "positions": [[1.153194, 1.770396, 7.916285], [4.074194, 1.150604, 0.548256], [1.767806, 4.691396, 7.916285], [4.688806, 4.071604, 0.548256], [0.687268, 0.267936, 2.116135], [2.233732, 3.188936, 2.116135], [1.153194, 1.770396, 4.780526], [4.074194, 1.150604, 3.684014], [1.767806, 4.691396, 4.780526], [4.688806, 4.071604, 3.684014], [5.154732, -0.267936, 6.348405], [3.608268, 2.653064, 6.348405], [0.0, 0.0, -0.0], [2.921, 2.921, -0.0], [-0.0, 0.0, 4.23227], [2.921, 2.921, 4.23227], [3.003494, -0.259789, 2.116135], [-0.082494, 2.661211, 2.116135], [2.838506, 0.259789, 6.348405], [0.082494, 3.180789, 6.348405]]}}, {"material": "BaSnO₃", "is_an_ordered_model_of_an_alloy": false, "strains_along_the_cell_vectors_in_the_plane_percent": [0.0, 0.0], "principal_strains_in_the_plane_percent": [0.0, 0.0], "strain_along_the_growth_percent": 0.01, "mean_bonds_A": {"Sn–O": 2.066}, "mean_B_O_B_angles_degrees": {"in the plane": 180.0, "across the plane": 180.0}, "electronic_permittivity_r2scan": 4.35, "share_of_exact_exchange": 0.23, "orbitals_of_the_edges_r2scan": {"valence": {"O 2p": 1.0}, "conduction": {"O 2s": 0.264, "Sn 5s": 0.685, "Ba 5s": 0.006, "Ba 6s": 0.045}}, "gap_eV": {"r²SCAN": 1.566, "HSE06": 2.514, "dielectric-dependent hybrid": 3.029, "that hybrid with spin–orbit coupling": 3.031}, "structure_before_relaxing_A": {"symbols": ["O", "O", "O", "O", "O", "O", "O", "O", "O", "O", "O", "O", "Sn", "Sn", "Sn", "Sn", "Ba", "Ba", "Ba", "Ba"], "cell": [[5.842, 0.0, 0.0], [0.0, 5.842, 0.0], [0.0, 0.0, 8.262]], "positions": [[1.31445, 1.60655, -0.206546], [4.23545, 1.31445, 0.206546], [1.60655, 4.52755, -0.206546], [4.52755, 4.23545, 0.206546], [0.292106, 0.0, 2.0655], [2.628894, 2.921, 2.0655], [1.31445, 1.60655, 4.337546], [4.23545, 1.31445, 3.924454], [1.60655, 4.52755, 4.337546], [4.52755, 4.23545, 3.924454], [-0.292106, 0.0, 6.1965], [3.213106, 2.921, 6.1965], [0.0, 0.0, 0.0], [2.921, 2.921, 0.0], [0.0, 0.0, 4.131], [2.921, 2.921, 4.131], [2.921, 0.0, 2.0655], [0.0, 2.921, 2.0655], [2.921, 0.0, 6.1965], [0.0, 2.921, 6.1965]]}, "structure_after_relaxing_A": {"symbols": ["O", "O", "O", "O", "O", "O", "O", "O", "O", "O", "O", "O", "Sn", "Sn", "Sn", "Sn", "Ba", "Ba", "Ba", "Ba"], "cell": [[5.842, 0.0, 0.0], [0.0, 5.842, 0.0], [0.0, 0.0, 8.262715]], "positions": [[1.460458, 1.460565, 8.26254], [4.381458, 1.460435, 0.000175], [1.460542, 4.381565, 8.26254], [4.381542, 4.381435, 0.000175], [0.000294, 3.1e-05, 2.065679], [2.920706, 2.921031, 2.065679], [1.460458, 1.460565, 4.131533], [4.381458, 1.460435, 4.131183], [1.460542, 4.381565, 4.131533], [4.381542, 4.381435, 4.131183], [5.841706, -3.1e-05, 6.197037], [2.921294, 2.920969, 6.197037], [0.0, 0.0, 0.0], [2.921, 2.921, 0.0], [0.0, 0.0, 4.131358], [2.921, 2.921, 4.131358], [2.921014, 0.000143, 2.065679], [-1.4e-05, 2.921143, 2.065679], [2.920986, -0.000143, 6.197037], [1.4e-05, 2.920857, 6.197037]]}}], "superlattice": {"thicknesses_A": {"BaSnO₃": 22.7, "LaLuO₃": 27.5}, "atoms_held": [1, 3, 6, 8, 11, 14, 17, 20, 23, 26, 29, 31, 34, 36, 39, 42, 45, 48, 51, 53, 56, 59, 63, 66, 70, 73, 76, 79, 82, 85, 89, 92, 95, 98, 102, 105, 108, 111, 115, 118], "structure_before_relaxing_A": {"symbols": ["O", "O", "O", "O", "O", "O", "O", "O", "O", "O", "O", "O", "O", "O", "O", "O", "O", "O", "O", "O", "O", "O", "O", "O", "O", "O", "O", "O", "O", "O", "O", "O", "O", "Sn", "Sn", "Sn", "Sn", "Sn", "Sn", "Sn", "Sn", "Sn", "Sn", "Sn", "Ba", "Ba", "Ba", "Ba", "Ba", "Ba", "Ba", "Ba", "Ba", "Ba", "Ba", "O", "O", "O", "O", "O", "O", "O", "O", "O", "O", "O", "O", "O", "O", "O", "O", "O", "O", "O", "O", "O", "O", "O", "O", "O", "O", "O", "O", "O", "O", "O", "O", "O", "O", "O", "O", "O", "O", "O", "Lu", "Lu", "Lu", "Lu", "Lu", "Lu", "Lu", "Lu", "Lu", "Lu", "Lu", "Lu", "Lu", "La", "La", "La", "La", "La", "La", "La", "La", "La", "La", "La", "La", "La"], "cell": [[5.842, 0.0, 0.0], [0.0, 5.842, 0.0], [0.0, 0.0, 50.232224]], "positions": [[1.460458, 1.460565, 50.232049], [1.460458, 1.460565, 8.26254], [1.460458, 1.460565, 16.525255], [4.381458, 1.460435, 8.26289], [4.381458, 1.460435, 16.525605], [1.460542, 4.381565, 50.232049], [1.460542, 4.381565, 8.26254], [1.460542, 4.381565, 16.525255], [4.381542, 4.381435, 8.26289], [4.381542, 4.381435, 16.525605], [0.000294, 3.1e-05, 2.065679], [0.000294, 3.1e-05, 10.328394], [0.000294, 3.1e-05, 18.591109], [2.920706, 2.921031, 2.065679], [2.920706, 2.921031, 10.328394], [2.920706, 2.921031, 18.591109], [1.460458, 1.460565, 4.131533], [1.460458, 1.460565, 12.394248], [1.460458, 1.460565, 20.656963], [4.381458, 1.460435, 4.131183], [4.381458, 1.460435, 12.393898], [4.381458, 1.460435, 20.656613], [1.460542, 4.381565, 4.131533], [1.460542, 4.381565, 12.394248], [1.460542, 4.381565, 20.656963], [4.381542, 4.381435, 4.131183], [4.381542, 4.381435, 12.393898], [4.381542, 4.381435, 20.656613], [5.841706, 5.841969, 6.197037], [5.841706, 5.841969, 14.459752], [2.921294, 2.920969, 6.197037], [2.921294, 2.920969, 14.459752], [2.921294, 2.920969, 22.722467], [-0.0, 0.0, -0.0], [-0.0, 0.0, 8.262715], [-0.0, 0.0, 16.52543], [2.921, 2.921, 8.262715], [2.921, 2.921, 16.52543], [-0.0, 0.0, 4.131358], [-0.0, 0.0, 12.394073], [-0.0, 0.0, 20.656788], [2.921, 2.921, 4.131358], [2.921, 2.921, 12.394073], [2.921, 2.921, 20.656788], [2.921014, 0.000143, 2.065679], [2.921014, 0.000143, 10.328394], [2.921014, 0.000143, 18.591109], [5.841986, 2.921143, 2.065679], [5.841986, 2.921143, 10.328394], [5.841986, 2.921143, 18.591109], [2.920986, 5.841857, 6.197037], [2.920986, 5.841857, 14.459752], [1.4e-05, 2.920857, 6.197037], [1.4e-05, 2.920857, 14.459752], [1.4e-05, 2.920857, 22.722467], [1.153194, 1.770396, 24.290346], [1.153194, 1.770396, 32.754887], [1.153194, 1.770396, 41.219428], [4.074194, 1.150604, 25.386858], [4.074194, 1.150604, 33.851399], [4.074194, 1.150604, 42.31594], [4.074194, 1.150604, 0.548256], [1.767806, 4.691396, 24.290346], [1.767806, 4.691396, 32.754887], [1.767806, 4.691396, 41.219428], [4.688806, 4.071604, 25.386858], [4.688806, 4.071604, 33.851399], [4.688806, 4.071604, 42.31594], [4.688806, 4.071604, 0.548256], [0.687268, 0.267936, 26.954737], [0.687268, 0.267936, 35.419278], [0.687268, 0.267936, 43.883819], [2.233732, 3.188936, 26.954737], [2.233732, 3.188936, 35.419278], [2.233732, 3.188936, 43.883819], [1.153194, 1.770396, 29.619128], [1.153194, 1.770396, 38.083669], [1.153194, 1.770396, 46.54821], [4.074194, 1.150604, 28.522616], [4.074194, 1.150604, 36.987157], [4.074194, 1.150604, 45.451698], [1.767806, 4.691396, 29.619128], [1.767806, 4.691396, 38.083669], [1.767806, 4.691396, 46.54821], [4.688806, 4.071604, 28.522616], [4.688806, 4.071604, 36.987157], [4.688806, 4.071604, 45.451698], [5.154732, 5.574064, 22.722466], [5.154732, 5.574064, 31.187007], [5.154732, 5.574064, 39.651548], [5.154732, 5.574064, 48.116089], [3.608268, 2.653064, 31.187007], [3.608268, 2.653064, 39.651548], [3.608268, 2.653064, 48.116089], [-0.0, -0.0, 24.838602], [-0.0, -0.0, 33.303143], [-0.0, -0.0, 41.767684], [2.921, 2.921, 24.838602], [2.921, 2.921, 33.303143], [2.921, 2.921, 41.767684], [2.921, 2.921, 0.0], [-0.0, -0.0, 29.070872], [-0.0, -0.0, 37.535413], [-0.0, -0.0, 45.999954], [2.921, 2.921, 29.070872], [2.921, 2.921, 37.535413], [2.921, 2.921, 45.999954], [3.003494, 5.582211, 26.954737], [3.003494, 5.582211, 35.419278], [3.003494, 5.582211, 43.883819], [5.759506, 2.661211, 26.954737], [5.759506, 2.661211, 35.419278], [5.759506, 2.661211, 43.883819], [2.838506, 0.259789, 22.722466], [2.838506, 0.259789, 31.187007], [2.838506, 0.259789, 39.651548], [2.838506, 0.259789, 48.116089], [0.082494, 3.180789, 31.187007], [0.082494, 3.180789, 39.651548], [0.082494, 3.180789, 48.116089]]}, "structure_after_relaxing_A": {"symbols": ["O", "O", "O", "O", "O", "O", "O", "O", "O", "O", "O", "O", "O", "O", "O", "O", "O", "O", "O", "O", "O", "O", "O", "O", "O", "O", "O", "O", "O", "O", "O", "O", "O", "Sn", "Sn", "Sn", "Sn", "Sn", "Sn", "Sn", "Sn", "Sn", "Sn", "Sn", "Ba", "Ba", "Ba", "Ba", "Ba", "Ba", "Ba", "Ba", "Ba", "Ba", "Ba", "O", "O", "O", "O", "O", "O", "O", "O", "O", "O", "O", "O", "O", "O", "O", "O", "O", "O", "O", "O", "O", "O", "O", "O", "O", "O", "O", "O", "O", "O", "O", "O", "O", "O", "O", "O", "O", "O", "O", "Lu", "Lu", "Lu", "Lu", "Lu", "Lu", "Lu", "Lu", "Lu", "Lu", "Lu", "Lu", "Lu", "La", "La", "La", "La", "La", "La", "La", "La", "La", "La", "La", "La", "La"], "cell": [[5.842, 0.0, 0.0], [0.0, 5.842, 0.0], [0.0, 0.0, 50.232224]], "positions": [[1.170862, 1.634257, 49.770293], [1.460458, 1.460565, 8.26254], [1.439872, 1.476675, 16.510579], [4.381458, 1.460435, 8.26289], [4.368979, 1.45486, 16.579668], [1.611428, 4.662148, 49.763578], [1.460542, 4.381565, 8.26254], [1.467789, 4.394758, 16.470774], [4.381542, 4.381435, 8.26289], [4.38869, 4.369449, 16.556282], [0.18658, 0.020801, 2.031369], [0.000294, 3.1e-05, 10.328394], [0.100743, -0.055528, 18.594712], [2.770206, 2.927802, 2.11372], [2.920706, 2.921031, 10.328394], [2.792749, 2.960275, 18.59544], [1.488114, 1.415809, 4.220437], [1.460458, 1.460565, 12.394248], [1.539364, 1.365032, 20.789871], [4.4053, 1.460097, 4.076796], [4.381458, 1.460435, 12.393898], [4.431041, 1.518214, 20.449054], [1.428386, 4.34755, 4.217347], [1.460542, 4.381565, 12.394248], [1.453368, 4.387278, 20.85523], [4.375644, 4.390791, 4.074451], [4.381542, 4.381435, 12.393898], [4.270595, 4.478766, 20.619928], [5.796314, 5.837997, 6.204912], [5.841706, 5.841969, 14.459752], [2.96849, 2.91866, 6.199767], [2.921294, 2.920969, 14.459752], [3.12571, 2.663878, 22.66406], [-0.058439, 0.009403, -0.082111], [0.0, 0.0, 8.262715], [0.003626, -0.002231, 16.524716], [2.921, 2.921, 8.262715], [2.906562, 2.92603, 16.524178], [0.017695, -0.011436, 4.127717], [0.0, 0.0, 12.394073], [-0.022057, 0.010586, 20.660491], [2.908668, 2.90991, 4.138818], [2.921, 2.921, 12.394073], [2.928307, 2.926991, 20.657989], [2.932915, -0.028785, 2.122672], [2.921014, 0.000143, 10.328394], [2.91363, 0.007957, 18.584791], [5.833689, 2.881954, 2.113808], [5.841986, 2.921143, 10.328394], [5.831247, 2.929833, 18.570096], [2.926672, 5.835034, 6.203134], [2.920986, 5.841857, 14.459752], [-0.002793, 2.914197, 6.201867], [1.4e-05, 2.920857, 14.459752], [0.001831, 2.975199, 22.734494], [1.034049, 1.888386, 24.718717], [1.153194, 1.770396, 32.754887], [1.155901, 1.773677, 41.217459], [4.031721, 1.088931, 25.132575], [4.074194, 1.150604, 33.851399], [4.08682, 1.174823, 42.330686], [4.123935, 1.134353, 0.105783], [1.946174, 4.837227, 24.326423], [1.767806, 4.691396, 32.754887], [1.760798, 4.694835, 41.21556], [4.697866, 4.071748, 25.335787], [4.688806, 4.071604, 33.851399], [4.670251, 4.09791, 42.338768], [4.712728, 4.130992, 0.091914], [0.687896, 0.195773, 26.972474], [0.687268, 0.267936, 35.419278], [0.698901, 0.284561, 43.874693], [2.281378, 3.234299, 26.969469], [2.233732, 3.188936, 35.419278], [2.217074, 3.204155, 43.869576], [1.184476, 1.761886, 29.609573], [1.153194, 1.770396, 38.083669], [1.126631, 1.801115, 46.552014], [4.10757, 1.177605, 28.445729], [4.074194, 1.150604, 36.987157], [4.073011, 1.153265, 45.462887], [1.755185, 4.66952, 29.656574], [1.767806, 4.691396, 38.083669], [1.808523, 4.736565, 46.530888], [4.694904, 4.091259, 28.504793], [4.688806, 4.071604, 36.987157], [4.705207, 4.065481, 45.497956], [5.461827, 5.889445, 22.672318], [5.149455, 5.578049, 31.188981], [5.154732, 5.574064, 39.651548], [5.257817, 5.656296, 48.095024], [3.626306, 2.647636, 31.187743], [3.608268, 2.653064, 39.651548], [3.514423, 2.692521, 48.061353], [0.087931, -0.024537, 24.872543], [0.0, 0.0, 33.303143], [0.000353, 0.008374, 41.762661], [2.87918, 2.911795, 24.875868], [2.921, 2.921, 33.303143], [2.916539, 2.929615, 41.762443], [2.951692, 2.9503, -0.043607], [0.006298, -0.000406, 29.06862], [0.0, 0.0, 37.535413], [0.031104, 0.008943, 45.975723], [2.955, 2.934655, 29.071768], [2.921, 2.921, 37.535413], [2.885771, 2.930063, 45.973212], [3.047134, 5.59438, 26.88429], [3.003494, 5.582211, 35.419278], [3.011716, 5.593186, 43.88606], [5.821164, 2.66236, 26.921463], [5.759506, 2.661211, 35.419278], [5.742489, 2.669655, 43.887656], [3.001423, 0.143661, 22.693817], [2.835037, 0.259669, 31.186936], [2.838506, 0.259789, 39.651548], [2.863348, 0.263893, 48.135392], [0.104051, 3.184675, 31.172261], [0.082494, 3.180789, 39.651548], [-0.001413, 3.158851, 48.134085]]}}, "run_times": ["r²SCAN relaxation of a strained layer in the DFT code, 4 runs (20 atoms): 31 to 85 s each on 16 vCPUs (AMD EPYC, Intel Xeon).", "r²SCAN bands and permittivity of a strained layer in the DFT code, 2 runs (20 atoms): 57 to 155 s each on 16 vCPUs (AMD EPYC).", "r²SCAN, HSE06, dielectric-dependent hybrid and spin–orbit levels of a strained layer in the DFT code, 2 runs (20 atoms): 113 to 380 s each on 16 vCPUs (AMD EPYC, Intel Xeon).", "r²SCAN relaxation of the superlattice (120 atoms): 578 s on 16 vCPUs (Intel Xeon)."]}